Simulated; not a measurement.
{"formula": "Y10Sn3As3", "space_group": "P-62m", "property": "relaxed structure and formation energy", "method": {"name": "r²SCAN", "program": "dft", "known_error": "On alloys and other crystals with few anions or none in our tests, it missed measured formation enthalpies by 0.05 eV per atom and volumes by 1.5% on average. Its competing phases and elements may have used any of our builds. Put on one zero, their energies agreed within 0.13 meV per atom in nine of ten, but about one magnetic run in fifty ended in another state."}, "notes": ["A learned potential took the relaxation's first steps, and DFT finished it. No distortion of lower symmetry was looked for, except any that an order of spins or orbitals brings, so the crystal may be unstable against one.", "The values with spin–orbit coupling rest on a further run, with no atom moved. All the others leave it out.", "The hull is built from a list of measured and predicted phases of these elements, in the same method. Most of those were relaxed by a learned potential and then loosely by DFT, which in a few left the potential's cell as it was.", "In our tests the cohesive energies of 22 transition metals missed by 0.4 eV per atom on average, and a compound carries its elements' errors in proportion.", "The states at the Fermi level are averaged over about 0.1 eV.", "A label such as Y1 counts that element's sites, in the structure's order.", "Our list of phases has no other structure of this formula, so none was compared.", "r²SCAN puts grey tin, the reference for Sn, about 0.1 eV per atom too far below white tin, the metal (against the real difference in Mehl et al., arXiv:2010.07168). So a metal's formation energy can be about 0.1 eV too high for each Sn atom, as our fit to measured intermetallics also finds, with a wide scatter. That changes its energy above the hull only where elemental Sn is a competing phase."], "structure": {"cell": {"a": 8.734, "c": 6.385}, "sites": [["Y", "3f", 0.2433, 0, 0], ["Y", "3g", 0.7547, 0, 0.5], ["Y", "4h", "1/3", "2/3", 0.2579], ["Sn", "3f", 0.6065, 0, 0], ["As", "3g", 0.3836, 0, 0.5]], "relaxed_in": "r²SCAN", "before_relaxation": {"source": "a guess, made by putting other elements into a structure that a learned potential had relaxed, and scaling its cell", "space_group": "P-62m", "cell": {"a": 8.655, "c": 6.432}, "sites": [["Y", "3f", 0.246, 0, 0], ["Y", "3g", 0.7528, 0, 0.5], ["Y", "4h", "1/3", "2/3", 0.2468], ["Sn", "3f", 0.6083, 0, 0], ["As", "3g", 0.3907, 0, 0.5]]}}, "values": {"formation_energy_eV_per_atom": -1.028, "energy_above_hull_meV_per_atom": 86, "cohesive_energy_eV_per_atom": 4.75, "band_gap_eV": 0.0, "states_at_fermi_level_per_eV_per_atom": 0.57, "unenhanced_sommerfeld_coefficient_mJ_per_K2_per_mol_of_atoms": 1.33, "density_g_per_cm3": 5.79, "volume_Å3_per_atom": 26.36, "magnetic_order": "none", "list_of_orders": [{"order": "parallel spins", "energy_meV_per_magnetic_atom": -0.5}, {"order": "no moments", "energy_meV_per_magnetic_atom": 0}], "formation_energy_with_spin_orbit_eV_per_atom": -1.029, "band_gap_with_spin_orbit_eV": 0.0, "states_at_fermi_level_with_spin_orbit_per_eV_per_atom": 0.57, "dimensions_of_bonding": 3, "is_polar": false, "nearest_neighbours_Å": {"Y–As": 2.94, "Y–Sn": 3.0, "Y–Y": 3.09}, "neighbours": {"Y1": "3 Sn (2 at 3.00 and 1 at 3.17 Å), 2 As at 3.42 Å and 10 Y (2 at 3.68, 4 at 3.75 and 4 at 3.84 Å)", "Y2": "3 As (2 at 2.94 and 1 at 3.24 Å), 2 Sn at 3.44 Å and 10 Y (4 at 3.70, 2 at 3.71 and 4 at 3.84 Å)", "Y3": "8 Y (2 at 3.09 to 3.29 and 6 at 3.70 to 3.75 Å), 3 As at 3.13 Å and 3 Sn at 3.15 Å", "Sn": "9 Y at 3.00 to 3.44 Å", "As": "9 Y at 2.94 to 3.42 Å"}, "lowest_mixture_of_other_formulas": [{"formula": "Y5Sn3", "space_group": "P6_3/mcm", "share_of_atoms": 0.5, "formation_energy_eV_per_atom": -0.866, "structure_is_from": "the Materials Project"}, {"formula": "YAs", "space_group": "Fm-3m", "share_of_atoms": 0.375, "formation_energy_eV_per_atom": -1.816, "structure_is_from": "the Materials Project"}, {"formula": "Y", "share_of_atoms": 0.125}], "energy_above_that_mixture_meV_per_atom": 86}, "notes_on_the_results": {"notes": ["Through its 2 As, Y1 shares corners with 16 Y (Y–As–Y 70 to 138°). Through its 3 As, Y2 shares edges with 4 Y, and corners with 16 Y (Y–As–Y 74 to 141°). Through its 3 As, Y3 shares a face with 1 Y, edges with 3 Y, and corners with 15 Y (Y–As–Y 70 to 142°). That count leaves out Sn.", "The formation energy is relative to hcp Y (ferromagnetic in r²SCAN, unlike the real metal; the moments lower that metal by about 40 meV per Y atom), grey Sn and black As (not its usual form).", "This is the lowest state found from eight collinear starts. The list's distances and energies, per magnetic atom, are from rougher runs with fewer k-points, on the structure relaxed from parallel spins. The differences below zero are too small for those runs to tell, and the lowest had no final run. The atoms that count as magnetic here are 7/10 of the Y."]}, "run_times": {"relaxation_and_ground_state": ["The learned potential PET-MAD, first guess at the structure, which DFT may not use (16 atoms): 16 s on 4 vCPUs (AMD EPYC).", "r²SCAN single point, 6 runs (16 atoms): from 26 s (96 k-points, light settings) to 86 s (96 k-points, spin-polarised, light settings) on 4 vCPUs (Intel Xeon), summing to 6.1 min.", "r²SCAN single point, 9 runs (spin-polarised): from 17 s (16 atoms, 96 k-points, light settings) to 2.8 min (32 atoms, 48 k-points, light settings) on 16 vCPUs, summing to 11 min.", "r²SCAN relaxation (16 atoms, 150 k-points, 5 steps): 29 s on 16 vCPUs (Intel Xeon).", "r²SCAN single point with band energies (16 atoms, 150 k-points, bands at 78 k-points): 21 s on 16 vCPUs (AMD EPYC).", "r²SCAN single point with density of states (16 atoms, 80 k-points, 640-point k-mesh for the density of states): 13 s on 16 vCPUs (AMD EPYC).", "r²SCAN+SOC single point with density of states (16 atoms, 80 k-points, 640-point k-mesh for the density of states): 2.1 min on 16 vCPUs (Intel Xeon).", "Together these used 4.2 vCPU-hours."]}}